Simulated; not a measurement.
{"formula": "V7Ir", "space_group": "I4/mmm", "property": "relaxed structure and formation energy", "method": {"name": "r²SCAN", "program": "dft", "known_error": "On alloys and other crystals with few anions or none in our tests, it missed measured formation enthalpies by 0.05 eV per atom and volumes by 1.5% on average. Its competing phases and elements may have used one too. Put on one zero, their energies agreed within 0.13 meV per atom in nine of ten, but about one magnetic run in fifty ended in another state."}, "notes": ["A learned potential took the relaxation's first steps, and DFT finished it. No distortion of lower symmetry was looked for, except any that an order of spins or orbitals brings, so the crystal may be unstable against one.", "The values with spin–orbit coupling rest on a further run, with no atom moved. All the others leave it out.", "The hull is built from a list of measured and predicted phases of these elements, in the same method. Most of those were relaxed by a learned potential and then loosely by DFT, which in a few left the potential's cell as it was.", "In our tests the cohesive energies of 22 transition metals missed by 0.4 eV per atom on average, and a compound carries its elements' errors in proportion.", "The states at the Fermi level are averaged over about 0.1 eV.", "A label such as V1 counts that element's sites, in the structure's order.", "The formation energy is relative to bcc V and fcc Ir.", "Our list of phases has no other structure of this formula, so none was compared."], "structure": {"cell": {"a": 4.209, "c": 11.919}, "sites": [["V", "2a", 0, 0, 0], ["V", "4e", 0, 0, 0.2461], ["V", "8g", 0, 0.5, 0.1265], ["Ir", "2b", 0, 0, 0.5]], "relaxed_in": "r²SCAN", "before_relaxation": {"source": "a calculated one from the Alexandria database", "space_group": "I4/mmm", "cell": {"a": 4.238, "c": 11.977}, "sites": [["V", "2a", 0, 0, 0], ["V", "4e", 0, 0, 0.2464], ["V", "8g", 0, 0.5, 0.1268], ["Ir", "2b", 0, 0, 0.5]]}}, "values": {"formation_energy_eV_per_atom": -0.31, "energy_above_hull_meV_per_atom": 0, "cohesive_energy_eV_per_atom": 5.29, "band_gap_eV": 0.0, "states_at_fermi_level_per_eV_per_atom": 0.89, "unenhanced_sommerfeld_coefficient_mJ_per_K2_per_mol_of_atoms": 2.11, "density_g_per_cm3": 8.63, "volume_Å3_per_atom": 13.19, "magnetic_order": "none", "formation_energy_with_spin_orbit_eV_per_atom": -0.314, "band_gap_with_spin_orbit_eV": 0.0, "states_at_fermi_level_with_spin_orbit_per_eV_per_atom": 0.9, "dimensions_of_bonding": 3, "is_polar": false, "nearest_neighbours_Å": {"V–V": 2.54, "V–Ir": 2.59}, "neighbours": {"V1": "10 V (8 at 2.59 and 2 at 2.93 Å) and 4 Ir at 2.98 Å", "V2": "13 V (8 at 2.54 to 2.60 and 5 at 2.93 to 2.98 Å) and 1 Ir at 3.03 Å", "V3": "12 V (6 at 2.54 to 2.60 and 6 at 2.95 to 3.01 Å) and 2 Ir at 2.59 Å", "Ir": "14 V (8 at 2.59, 4 at 2.98 and 2 at 3.03 Å)"}, "lowest_mixture_of_other_formulas": [{"formula": "V9Ir", "space_group": "C2/m", "share_of_atoms": 0.833, "formation_energy_eV_per_atom": -0.249, "structure_is_by_analogy": true}, {"formula": "V3Ir", "space_group": "Pm-3n", "share_of_atoms": 0.167, "formation_energy_eV_per_atom": -0.563, "structure_is_from": "the Materials Project"}], "energy_above_that_mixture_meV_per_atom": -9}, "notes_on_the_results": {"notes": ["The relaxed crystal is itself among the listed phases, one from Alexandria.", "No lower state came from starting with parallel or opposed spins."]}, "run_times": {"relaxation_and_ground_state": ["The learned potential PET-OMat, first guess at the structure, which DFT may not use (8 atoms): 8 s on 4 vCPUs (AMD EPYC).", "r²SCAN single point, 12 runs: from 5 s (8 atoms, 288 k-points, light settings) to 27 s (8 atoms, 288 k-points, spin-polarised, light settings) on 4 vCPUs (AMD EPYC), summing to 2.5 min.", "r²SCAN single point, 2 runs (16 atoms, 144 k-points, spin-polarised, light settings): 14 to 18 s each on 16 vCPUs (AMD EPYC).", "r²SCAN relaxation (8 atoms, 400 k-points, 5 steps): 11 s on 4 vCPUs (AMD EPYC).", "r²SCAN single point with band energies (8 atoms, 400 k-points, bands at 184 k-points): 15 s on 4 vCPUs (AMD EPYC).", "r²SCAN single point with density of states (8 atoms, 243 k-points, 1,944-point k-mesh for the density of states): 7 s on 4 vCPUs (AMD EPYC).", "r²SCAN+SOC single point with density of states (8 atoms, 243 k-points, 1,944-point k-mesh for the density of states): 16 s on 16 vCPUs (AMD EPYC).", "Together these used 26 vCPU-minutes."]}}